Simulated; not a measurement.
{"formula": "FeRh6Ir", "space_group": "Fm-3m", "property": "relaxed structure and formation energy", "method": {"name": "r²SCAN", "program": "dft", "known_error": "On magnetic metals in our tests, it missed measured formation enthalpies by 0.08 eV per atom and volumes by 2% on average. Its competing phases and elements may have used any of our builds. Put on one zero, their energies agreed within 0.13 meV per atom in nine of ten, but about one magnetic run in fifty ended in another state."}, "notes": ["A learned potential took the relaxation's first steps, and DFT finished it. No distortion of lower symmetry was looked for, except any that an order of spins or orbitals brings, so the crystal may be unstable against one.", "The values with spin–orbit coupling rest on a further run, with no atom moved and the spins started along c. All the others leave it out.", "The hull is built from a list of measured and predicted phases of these elements, in the same method. Most of those were relaxed by a learned potential and then loosely by DFT, which in a few left the potential's cell as it was.", "In our tests the cohesive energies of 22 transition metals missed by 0.4 eV per atom on average, and a compound carries its elements' errors in proportion.", "The states at the Fermi level are averaged over about 0.1 eV.", "The formation energy is relative to ferromagnetic bcc Fe, fcc Rh and fcc Ir.", "Our list of phases has no other structure of this formula, so none was compared.", "r²SCAN puts the magnetic metals Cr, Fe and Co too low in energy beside many of their compounds, so one that has been made can seem unstable, most of all where that element is among its competing phases. In our tests, the formation energies of CoSb, Co₂P, Zr₂Co, HfCo₂, FeGe, FeSi and Cr₃Si lay about 0.1 to 0.2 eV per atom above measured ones, but those of Pt's alloys with Cr or Fe (CrPt₃, FePt, FePt₃ and Fe₃Pt) lay about as far below.", "r²SCAN can give a metal moments that are too large, or that the real one lacks, and can choose the wrong order."], "caution": "Some of these results are doubtful; see the notes after them.", "structure": {"cell": {"a": 7.59}, "sites": [["Fe", "4a", 0, 0, 0], ["Rh", "24d", 0, 0.25, 0.25], ["Ir", "4b", 0.5, 0.5, 0.5]], "relaxed_in": "r²SCAN", "before_relaxation": {"source": "a guess, made by putting other elements into another crystal's structure, and relaxing or resizing it with learned potentials", "space_group": "Fm-3m", "cell": {"a": 7.608}, "sites": [["Fe", "4a", 0, 0, 0], ["Rh", "24d", 0, 0.25, 0.25], ["Ir", "4b", 0.5, 0.5, 0.5]]}}, "values": {"formation_energy_eV_per_atom": -0.083, "energy_above_hull_meV_per_atom": 0, "cohesive_energy_eV_per_atom": 5.64, "band_gap_eV": 0.0, "states_at_fermi_level_per_eV_per_atom": 0.86, "unenhanced_sommerfeld_coefficient_mJ_per_K2_per_mol_of_atoms": 2.03, "density_g_per_cm3": 13.15, "volume_Å3_per_atom": 13.67, "magnetic_order": "antiferromagnetic", "kind_of_order_is_decided_in_this_method": true, "net_moment_μB_per_formula_unit": 0.0, "formation_energy_with_spin_orbit_eV_per_atom": -0.09, "band_gap_with_spin_orbit_eV": 0.0, "states_at_fermi_level_with_spin_orbit_per_eV_per_atom": 0.86, "dimensions_of_bonding": 3, "is_polar": false, "nearest_neighbours_Å": {"Fe–Rh": 2.68, "Rh–Ir": 2.68}, "neighbours": {"Fe": "12 Rh at 2.68 Å [cuboctahedron]", "Rh": "2 Fe at 2.68 Å, 8 Rh at 2.68 Å and 2 Ir at 2.68 Å [cuboctahedron]", "Ir": "12 Rh at 2.68 Å [cuboctahedron]"}, "shortest_distances_of_other_pairs_Å": {"Fe–Ir": 3.8}, "lowest_mixture_of_other_formulas": [{"formula": "FeRh7", "space_group": "Fm-3m", "share_of_atoms": 0.5, "formation_energy_eV_per_atom": -0.065, "structure_is_from": "Alexandria"}, {"formula": "Rh2Ir", "space_group": "Immm", "share_of_atoms": 0.375, "formation_energy_eV_per_atom": -0.025, "structure_is_from": "Alexandria"}, {"formula": "FeRh", "space_group": "Pm-3m", "share_of_atoms": 0.125, "formation_energy_eV_per_atom": -0.235, "structure_is_from": "the Materials Project"}], "energy_above_that_mixture_meV_per_atom": -12}, "notes_on_the_results": {"notes": ["The relaxed crystal is itself among the listed phases, one built by analogy with a form of ScRh₆Ir.", "In its magnetic order, a distortion strains the crystal by up to 0.2%, which is averaged out in the structure that is given."]}, "run_times": {"relaxation_and_ground_state": ["The learned potential PET-OMat, first guess at the structure, which DFT may not use (8 atoms): 12 s on 4 vCPUs (AMD EPYC).", "r²SCAN single point, 8 runs: from 3 s (8 atoms, 432 k-points, light settings) to 22 s (16 atoms, 216 k-points, spin-polarised, light settings) on 4 vCPUs (AMD EPYC), summing to 75 s.", "r²SCAN single point, 2 runs (16 atoms, spin-polarised): 13 s (256 k-points, light settings) and 16 s (392 k-points) on 16 vCPUs (AMD EPYC).", "r²SCAN relaxation (8 atoms, 7×7×7 k-mesh, spin-polarised, 4 steps): 9 s on 4 vCPUs (AMD EPYC).", "r²SCAN relaxation, 2 runs (16 atoms, spin-polarised, 4 steps): 19 s (245 k-points) and 23 s (392 k-points) on 16 vCPUs (AMD EPYC).", "r²SCAN single point with band energies (16 atoms, 392 k-points, bands at 100 k-points, spin-polarised): 34 s on 16 vCPUs (AMD EPYC).", "r²SCAN single point with density of states (16 atoms, 108 k-points, 864-point k-mesh for the density of states, spin-polarised): 22 s on 16 vCPUs (AMD EPYC).", "r²SCAN+SOC single point with density of states (16 atoms, 108 k-points, 864-point k-mesh for the density of states): 60 s on 16 vCPUs (AMD EPYC).", "Together these used 56 vCPU-minutes."]}}